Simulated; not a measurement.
{"formula": "Pb2TeSe", "space_group": "R-3m", "property": "electric field gradients and quadrupole couplings", "method": {"name": "r²SCAN+rVV10", "program": "dft", "known_error": "In our tests on 74 crystals, 83 quadrupole couplings of various elements lay typically 10% from the measured ones, and within 25% four times in five, though small ones can be far off."}, "notes": ["The gradients are for atoms at rest. Vzz is the tensor's principal value of largest size.", "Spin–orbit coupling is left out, which can move the gradients at and beside Pb and Te. In our tests it moved some heavy elements' by next to nothing, and Bi's in Bi₂Se₃ by over half.", "We haven't compared a gradient at Pb with measurement, so the known error doesn't cover it.", "The remaining notes are on the crystal's structure and ground state.", "The ground state's two gaps alone don't show whether spin–orbit coupling has inverted the bands.", "Without spin–orbit coupling, the gap in r²SCAN+rVV10 of a compound of Pb, Bi or Po can be far wider than the real one, as it is in PbTe and Bi₂Te₃.", "With spin–orbit coupling a gap in r²SCAN+rVV10 is usually too narrow, unless the bands are inverted, so it needn't be nearer the real one than the gap without."], "structure": {"cell": {"a": 4.467, "c": 21.837}, "sites": [["Pb", "6c", 0, 0, 0.2445], ["Te", "3a", 0, 0, 0], ["Se", "3b", 0, 0, 0.5]], "relaxed_in": "r²SCAN+rVV10", "starting_structure": "a calculated one from the Materials Project"}, "values": {"sites": {"Pb": {"Vzz_1e21_V_per_m2": -0.176, "asymmetry": 0.0, "Vzz_axis": "along c"}, "Te": {"Vzz_1e21_V_per_m2": 4.47, "asymmetry": 0.0}, "Se": {"Vzz_1e21_V_per_m2": -3.23, "asymmetry": 0.0}}}, "ground_state": {"method": "r²SCAN+rVV10", "program": "dft", "energy_above_hull_meV_per_atom": 8, "magnetic_order": "none"}, "notes_on_the_results": {"notes": ["By Löwdin's projections, Pb's p orbital along the axis of Vzz holds 0.57 electrons, and the two across it 0.57 each on average. These counts move charge from anions to cations, so they compare only between sites with like neighbours, and to about 0.03 electron. In our tests an imbalance of under 0.2 electron followed the gradient poorly."]}, "run_times": {"this_property": ["r²SCAN+rVV10 single point with electric field gradients (4 atoms, 338 k-points): 13 s on 4 vCPUs (Intel Xeon).", "r²SCAN+rVV10 single point (4 atoms, 338 k-points): 16 s on 4 vCPUs (Intel Xeon).", "Together these used 1.9 vCPU-minutes."]}}